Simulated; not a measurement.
{"formula": "Sr6Sb2AsSe", "space_group": "P2_1/c", "property": "orbital make-up of the electronic states", "method": {"name": "r²SCAN+rVV10, with Löwdin's projections of the states", "program": "our DFT code", "known_error": "In our tests on 61 crystals, our DFT code and VASP agreed within 0.05 eV on a centre and 1 point on a share nine times in ten, but another choice of orbitals often changes a share by 10 to 60% of itself, and typically moves a centre by 0.1 eV, or by 0.3 for an early metal's d and 0.7 for a metal's p."}, "notes": ["Our DFT code projects the states on free atoms' orbitals, made orthogonal by Löwdin's method, and our own script averages over energy, so counts and shares are approximate.", "A shell's centre is the mean energy of the middle 80% of its filled states, over all its element's atoms, and its marks are the means around their 10% and 90% points. Its count includes its share of the bonds, so a formally empty shell has one too.", "Energies are from the Fermi level, and states are counted down to −17 eV. A shell may have gaps between its marks, so its centre is a mean and needn't be a level. Weight in a distant band can pull a mark far out, and the centre too.", "Densities of states are of both spins, and are converged to about 5%, except beside narrow peaks and in dips. Those at the Fermi level are averaged over about 0.1 eV, so beside a steep edge they take in its tail.", "The rest of the states lies in shells that aren't named, such as most elements' outer s, or in no orbital, as between the atoms. Most metals' empty p shells aren't projected on, so their neighbours' counts and shares take in part of that weight.", "The empty d shell of Sr is projected on for the shares, and not for the counts.", "The d shell of Sr is wide enough to take in part of the neighbours' states, so its weight at the Fermi level can be too high.", "These states are calculated without spin–orbit coupling, which would split Sb 5p and Se 4p."], "caution": "The crystal's structure or ground state is in some doubt; see the notes after the results.", "values": {"filled_shells": {"Sb 5s": {"electrons_per_atom": 1.8, "centre_eV": -9.12, "lower_mark_eV": -9.2, "upper_mark_eV": -8.8}, "Sb 5p": {"electrons_per_atom": 4.9, "centre_eV": -2.22, "lower_mark_eV": -3.0, "upper_mark_eV": -1.7}, "As 4s": {"electrons_per_atom": 1.8, "centre_eV": -10.39, "lower_mark_eV": -10.4, "upper_mark_eV": -9.9}, "As 4p": {"electrons_per_atom": 5.0, "centre_eV": -2.26, "lower_mark_eV": -3.0, "upper_mark_eV": -1.6}, "Se 4p": {"electrons_per_atom": 5.4, "centre_eV": -4.08, "lower_mark_eV": -4.3, "upper_mark_eV": -2.9}}, "states_at_the_fermi_level_per_eV_per_atom": 0.2, "mean_states_per_eV_per_atom_in_ranges_from_the_fermi_level": {"−1.5 to 0 eV": 0.09, "−0.3 to 0 eV": 0.32, "0 to 0.3 eV": 0.22, "0 to 1.5 eV": 0.69}, "shares_at_the_fermi_level_percent": {"Sr 4d": 71, "Sb 5p": 6, "As 4p": 1, "Se 4p": 1, "Sb 5s": 1, "the rest": 19}, "states_at_the_fermi_level_per_eV_per_atom_of_its_element": {"Sr 4d": 0.24, "Sb 5s": 0.008, "Sb 5p": 0.064, "As 4s": 0.005, "As 4p": 0.029, "Se 4p": 0.016}}, "structure": {"cell": {"a": 7.658, "b": 8.63, "c": 13.465, "beta": 124.36}, "sites": [["Sr", "4e", 0.108, 0.0544, 0.248], ["Sr", "4e", 0.2408, 0.6924, 0.066], ["Sr", "4e", 0.3883, 0.184, 0.0669], ["Sb", "4e", 0.2895, 0.0967, 0.748], ["As", "2a", 0, 0, 0], ["Se", "2d", 0.5, 0, 0.5]], "relaxed_in": "r²SCAN+rVV10", "starting_structure": "a calculated one from the Alexandria database"}, "ground_state": {"method": "r²SCAN+rVV10", "program": "our DFT code", "energy_above_hull_meV_per_atom": 112, "magnetic_order": "ferromagnetic", "kind_of_order_is_decided_in_this_method": false}, "notes_on_the_results": {"notes": ["Within 1.5 eV of the Fermi level the density of states, per eV and atom and averaged over about 0.1 eV, is highest (1.00) at +1.35 eV. Unaveraged, it is under 0.002, as in a gap or a very light band, from about −1.41 to −0.61 eV.", "The remaining notes are on the crystal's structure and ground state.", "DFT often gives a metal weak moments that the real one lacks, so this one's may not be real."]}, "run_times": {"this_property": ["Our DFT code, r²SCAN+rVV10 single point with density of states, 2 runs (20 atoms, 80 k-points, 432-point k-mesh for the density of states, spin-polarised): 21 to 26 min each on 16 vCPUs (Intel Xeon).", "Of these, the runs added for the analysis of the shells (methods run: r²SCAN+rVV10) used 5.7 vCPU-hours.", "Of these, the runs added for the analysis of the Fermi level (methods run: r²SCAN+rVV10) used 7.0 vCPU-hours.", "A calculation may also rest on runs that weren't added for it."]}}